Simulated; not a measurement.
{"fragment": "O", "formula": "O", "covered_by": "CO*, 10 in the cell, or 9.9 a nm²", "face": "Rh(111)", "about": "Part of a network of reactions for the thermal atomic layer deposition of Rh on itself. The slab was cut from the crystal at rev-vdW-DF2's lattice (a = 3.811 Å), and is 6.6 Å thick, with its lowest 50% of atoms held. In rev-vdW-DF2's tests of this slab with Cl, CO and an adatom, a finer k-mesh than the energies' moved an energy of adsorption by up to 0.01 eV (0.6%), a wider cell (where the site was the same) by 0.04 eV (2.1%), and more held layers by 0.06 eV (3.0%), where the percentages are of those energies' mean size. The clean slab has no moment in rev-vdW-DF2, but r²SCAN+rVV10 has a magnetic state that is 3 meV an atom lower, which isn't used.", "method": "Plane-wave PAW DFT in our DFT code. rev-vdW-DF2 made the structures and vibrations, from starts that learned potentials proposed, and r²SCAN+rVV10, optB88-vdW and RPBE are single points on those structures. optB88-vdW is close kin to rev-vdW-DF2, so their agreement shows little. RPBE has no dispersion, so it binds large fragments too weakly, to the slab and to each other. A star marks what is adsorbed. Energies are electronic, with no zero-point energy unless they say so. PET-MAD ran with D3 dispersion. The slab is Rh64, with its lowest 32 atoms held, in a cell of 1.01 nm² by 22.5 Å, with a dipole correction. Its k-mesh is 2×2 shifted for structures and 3×3 shifted for energies, which are extrapolated from a Gaussian smearing of 0.2 eV. Each energy had a search for lower electronic states. rev-vdW-DF2's also tested for a magnet, and the other methods have spin only where it found one. In a bond or a structure the slab's atoms are marked (s) and the layer's (l), and z is from the slab's highest atom under the layer alone. Atoms count as bonded within 1.22 times the sum of their covalent radii plus 0.1 Å, and hollows of different stacking aren't told apart. Wavenumbers are with the slab held still, so by the reduced mass the stretch of a bond to one of its atoms is too low, by up to about half where that atom is much the lighter. The layer is held still too, so the stretch of a heavy atom's bond to one of its light atoms can be several times too low. The layer's copies are spectators, and whatever the equation names is added to them. Every structure has that same count, which stay whole on the slab but are arranged anew, and its energy is taken against the layer alone, as its own search arranged it, which needn't be the lowest way. What is added can squeeze the spectators into the rest of a small cell, which can cost more than on a wide face at this coverage. Only a metal atom that is added, bare or in a complex, may bond to spectators, and not if one of its ligands is their like. Any other bond to one counts as another species, and so as another step. Whether such a layer would form, or last at a process's temperature, isn't tested here.", "the_layer_alone_in_rev-vdW-DF2": {"copies_by_their_bonds": {"C to 3 Rh": 6, "C to 2 Rh": 2, "C to 1 Rh": 2}}, "known_errors": ["Against 9 binding energies of H, O and small molecules on Ru, Rh and Ir, derived from measurements, the mean absolute error was 0.33 eV (29% of the mean size) in rev-vdW-DF2, 0.49 (43%) in r²SCAN+rVV10, 0.33 (29%) in optB88-vdW and 0.29 (25%) in RPBE. In rev-vdW-DF2, all of them were too strong. RPBE's error is mostly that of NH₃ and two alkanes, which it binds too weakly or not at all. In rev-vdW-DF2, 7 differences between them of over 0.2 eV (0.61 on average) were 25% off, and 100% had the right sign. So rev-vdW-DF2 missed our pass mark (0.2 eV and 25%, with differences under 50% off and 85% right in sign). Trends between faces are barely tested. No measured case had a halogen, a precursor or a large ligand, or was on Mo or a compound.", "That check is of clean faces. Among spectators only two values were checked, water's binding among O on Ru and CO's barrier to burning among O on Rh (with 0.44 of a layer, against the measured 0.5), and the mean absolute error was 0.18 eV (20% of the mean size) in rev-vdW-DF2, 0.33 (37%) in r²SCAN+rVV10, 0.18 (21%) in optB88-vdW and 0.27 (30%) in RPBE. These are too few for a pass.", "A lower arrangement may exist. A fragment that is no step's reactant has seldom had such a start.", "Of 161 random states and tops on covered faces, a search twice as long from another seed found one lower by over 0.1 eV for 29 (18%), by 1.12 eV at most, and only a higher one for 25. It found one for 1 of the 2 that had none.", "In 14 random cases with no spin in the narrower cells, VASP's r²SCAN+rVV10 gave the saddles' heights over their two ends within 0.008 eV of this program's on average (1.0% of their mean size), and 0.04 eV at worst."], "search": "The learned potential PET-MAD relaxed 72 starts, and then 32 changes to the lowest. Some were set aside, as it bonded to a spectator (8 starts); a spectator rose out of contact with the slab (4 starts). Another learned potential relaxed the lowest again. DFT relaxed 5 of the proposed structures.", "reaction": "H2O(g) → O* + H2(g)", "its_energy_eV": {"covered": {"rev-vdW-DF2": 0.81, "r²SCAN+rVV10": 0.72, "optB88-vdW": 0.69, "RPBE": 1.3, "range": "0.61 eV, 69% of their mean size (0.12 eV without RPBE)", "signs": "agree"}, "clean": {"rev-vdW-DF2": 0.21, "r²SCAN+rVV10": 0.17, "optB88-vdW": 0.16, "RPBE": 0.61}}, "rise_from_the_clean_face_eV": {"rev-vdW-DF2": 0.6, "r²SCAN+rVV10": 0.56, "optB88-vdW": 0.53, "RPBE": 0.69, "range": "0.16 eV, 27% of their mean size (0.07 eV without RPBE)", "signs": "agree"}, "in_rev-vdW-DF2": {"bonded": "O to 3 Rh", "bonded_on_the_clean_face": "O to 3 Rh", "bonds_to_the_slab_Å": {"O1–Rh(s)": [2.0, 2.01, 2.02]}, "bader_charge_e": -0.72, "work_function_eV": {"the_layer_alone": 7.07, "with_it": 6.98}, "wavenumbers_cm-1": "345 351 499", "to_the_nearest_spectators_Å": ["O1–C(l) 3.03", "O1–C(l) 3.03", "O1–C(l) 3.04"], "structure_Å": "O1 0.00 0.00 1.14; Rh(s) 1.33 0.76 -0.16; Rh(s) 0.00 -1.55 -0.15; Rh(s) -1.32 0.75 -0.17; C(l) -0.01 2.96 1.78; C(l) 2.57 -1.47 1.76; C(l) -2.59 -1.47 1.78"}, "run_times": ["a search for a fragment's layers with the learned potential PET-MAD (104 atoms): 1,546 s on 16 vCPUs (AMD EPYC).", "anneals by molecular dynamics, and relaxations with a learned potential, and not DFT (84 atoms): 80 s on one shared H100.", "relaxations with a learned potential, and not DFT, 2 runs (84 to 85 atoms): 2 to 3 s each on one shared H100.", "rev-vdW-DF2 relaxation of a slab in our DFT code, 10 runs (84 to 85 atoms): 51 to 214 s each on 16 vCPUs (AMD EPYC, Intel Xeon).", "rev-vdW-DF2 single point on a slab in our DFT code, with a search for lower electronic states, 4 runs (84 to 85 atoms): 41 to 306 s each on 16 vCPUs (AMD EPYC, Intel Xeon).", "a search for a fragment's poses with the learned potential PET-MAD (65 atoms): 32 s on 16 vCPUs (AMD EPYC).", "a search for a fragment's poses among spectators with the learned potential PET-MAD (85 atoms): 378 s on 16 vCPUs (Intel Xeon).", "r²SCAN+rVV10 single point on a slab in our DFT code, with a search for lower electronic states, 2 runs (84 to 85 atoms): 127 to 163 s each on 16 vCPUs (AMD EPYC).", "optB88-vdW single point on a slab in our DFT code, with a search for lower electronic states, 2 runs (84 to 85 atoms): 51 to 64 s each on 16 vCPUs (AMD EPYC).", "RPBE single point on a slab in our DFT code, with a search for lower electronic states, 2 runs (84 to 85 atoms): 76 to 134 s each on 16 vCPUs (Intel Xeon).", "rev-vdW-DF2 force constants of an adsorbate by finite differences in our DFT code (85 atoms): 92 s on 16 vCPUs (AMD EPYC)."]}